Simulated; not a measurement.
{"formula": "Li4MnWO6", "space_group": "C2", "property": "band gap", "method": {"name": "HSE06, without phonons or spin–orbit coupling, but for the values that name the coupling", "program": "dft", "known_error": "In our tests on 44 magnetic insulators of 3d metals, HSE06 missed the measured gap, mostly an edge of absorption, by 0.7 eV on average, and was usually too wide."}, "notes": ["The least direct gap is taken within one spin.", "HSE06's band edges were sought on its k-mesh, at points where the ground state's bands lie at or near their edges, and where its own levels pointed to a narrower gap. So a place that symmetry doesn't fix is usually taken from those bands, and is only rough.", "Excitations within a partly filled d shell can absorb light far below this gap.", "That is with the moments along c, and is only an estimate, since a magnet's band edges may be other states in the two methods.", "Coordinates of k are in the reciprocal axes of the conventional cell.", "The remaining notes are on the crystal's structure and ground state.", "r²SCAN+U can choose the wrong magnetic order, or give one to a crystal that really has none."], "caution": "The crystal's structure or ground state is in some doubt; see the notes after the results.", "values": {"band_gap_eV": 2.66, "gap_type": "between opposite spins", "valence_top_at": "near k = (0.38, 0.02, −0.53)", "conduction_bottom_at": "zone-boundary point k = (0, 1, 0)", "least_direct_gap_eV": 2.83, "least_direct_gap_at": "zone-boundary point k = (0, 1, 0)", "band_gap_with_spin_orbit_eV": 2.56, "sizes_of_the_largest_moments_within_atomic_spheres_μB": {"Mn": 4.17}}, "structure": {"cell": {"a": 5.234, "b": 9.005, "c": 5.121, "beta": 110.54}, "sites": [["Li", "2a", 0, 0, 0], ["Li", "2a", 0, 0.3164, 0], ["Li", "2a", 0, 0.656, 0], ["Li", "2b", 0, 0.1585, 0.5], ["Mn", "2b", 0, 0.8263, 0.5], ["W", "2b", 0, 0.4919, 0.5], ["O", "4c", 0.2257, 0.4951, 0.2739], ["O", "4c", 0.2276, 0.3417, 0.7367], ["O", "4c", 0.2305, 0.6447, 0.7375]], "relaxed_in": "r²SCAN+U (U = 1.7 eV on Mn and 3 eV on W)", "starting_structure": "a calculated one from the Open Quantum Materials Database"}, "ground_state": {"method": "r²SCAN+U", "program": "dft", "energy_above_hull_meV_per_atom": 37, "band_gap_eV": 1.88, "band_gap_with_spin_orbit_eV": 1.78, "magnetic_order": "ferromagnetic", "kind_of_order_is_decided_in_this_method": false}, "notes_on_the_results": {"notes": ["The valence top is in the majority spin, and the conduction bottom in the other.", "The gap with spin–orbit coupling is HSE06's, less the 0.10 eV that the coupling takes from the gap in r²SCAN+U on this structure.", "The remaining notes are on the crystal's structure and ground state.", "The magnetic order is undecided, since the lowest states are too close to rank with confidence."]}, "run_times": {"this_property": ["HSE06 single point with band energies (12 atoms, 4×4×4 k-mesh, bands at 1 k-point, spin-polarised): 28 s on 16 vCPUs (Intel Xeon)."]}}